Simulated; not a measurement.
{"formula": "TbHoCl6", "space_group": "C2", "property": "refractive index and optical absorption", "method": {"name": "r²SCAN+rVV10 by independent particles, moved to HSE06's gap, without excitons, local fields, phonons or spin–orbit coupling", "program": "our DFT code", "known_error": "We have no test with 4f electrons held in the core, and in our tests on 54 other crystals with direct gaps over 1.2 eV, it missed the refractive index measured below the gap by 3% on average."}, "notes": ["Local fields would lower the index and the absorption most for light polarised perpendicular to its layers. In our tests on four layered semiconductors, that index less the one within the layers was 0.2 to 0.6 too high, so a large birefringence may be half the real one, and a small one many times too small or of the wrong sign. The 4f electrons of Tb and Ho are held in the core, so every transition from or to them is missing, and the real crystal can absorb light below these onsets.", "The onsets rest on HSE06's gap, which is too narrow in such halides, and leave out excitons, which lower a real edge and so take back part of that error. In our tests on five, that gap lay from 1.5 eV under the measured edge of absorption to 0.3 above it.", "Coordinates of k are in the reciprocal axes of the conventional cell.", "The remaining notes are on the crystal's structure and ground state.", "Tb and Ho are calculated as trivalent, with their 4f electrons held in the core, so those moments and levels are left out. Their PAW files are pslibrary's, regenerated with an added f projector that was set by agreement with VASP.", "The gap in r²SCAN+rVV10 is usually too narrow, but the 4f levels that are left out, above all Pr's and Tb's, can really lie inside a wide gap, and make the real one narrower still."], "structure": {"cell": {"a": 6.841, "b": 11.8, "c": 6.325, "beta": 110.97}, "sites": [["Tb", "2a", 0, 0, 0], ["Ho", "2a", 0, 0.6673, 0], ["Cl", "4c", 0.2198, 0.832, 0.2532], ["Cl", "4c", 0.2383, 0.6565, 0.7551], ["Cl", "4c", 0.2428, 0.0127, 0.7543]], "relaxed_in": "r²SCAN+rVV10", "starting_structure": "a calculated one from the Open Quantum Materials Database"}, "values": {"refractive_index_at_long_wavelengths": 1.74, "electronic_permittivity": 3.01, "refractive_index_at_589_nm": 1.76, "refractive_index_at_589_nm_by_polarisation": {"perpendicular to the ab plane": 1.74, "along a": 1.77, "along b": 1.77}, "birefringence_at_long_wavelengths": 0.03, "birefringence_at_589_nm": 0.033, "abbe_number": 39, "onset_of_direct_absorption_at_1_per_μm_eV": 6.31, "onset_above_band_gap_eV": 0.36, "onset_of_direct_absorption_at_10_per_μm_eV": 6.51, "direct_absorption_at_589_nm_per_μm": 0, "efficiency_of_an_ideal_solar_cell_0.5_μm_thick_by_direct_absorption_percent": 0.0}, "ground_state": {"method": "r²SCAN+rVV10", "program": "our DFT code", "energy_above_hull_meV_per_atom": 31, "magnetic_order_without_4f_moments": "none"}, "notes_on_the_results": {"notes": ["Every transition is moved up by 0.89 eV, which makes the least direct gap 6.08 eV, as in HSE06. The band gap in HSE06 is 5.95 eV, and without phonons nothing is absorbed between the two.", "The transition across r²SCAN+rVV10's least direct gap, at the zone-boundary point k = (0, 1, 0), is forbidden or nearly so: its Kane energy 2|p|²/m is under 0.01 eV. The first transition at that point whose mean Kane energy is 1 eV or more lies 0.48 eV higher.", "Some polarisation reaches 1 per μm at 6.24 eV, and at 6.33 eV all of them do, a spread of 0.09 eV. The first polarisation lies at 29° from c and the last at 32° from c, 61° apart.", "Up to 13 eV, the mean ε₂, smoothed by 0.1 eV, has peaks of 4.8 at 7.0 eV, 5.6 at 9.6 eV and 3.8 at 11.0 eV."]}, "run_times": {"this_property": ["Our DFT code, HSE06 single point with band energies (8 atoms, 3×3×3 k-mesh, bands at 7 k-points): 94 s on 16 vCPUs (Intel Xeon).", "Our DFT code, r²SCAN+rVV10 single point with independent-particle optics (8 atoms, 80 k-points, 85 bands, k·p interpolation between the k-points): 93 s on 4 vCPUs (Intel Xeon).", "Our DFT code, r²SCAN+rVV10 single point with independent-particle optics (8 atoms, 80 k-points, 1 k-point for the optics, 34 empty bands): 48 s on 4 vCPUs (Intel Xeon).", "Together these used 34 vCPU-minutes."]}}